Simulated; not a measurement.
{"formula": "ZrNi2Rh", "space_group": "P4/mmm", "property": "magnetocrystalline anisotropy and orbital moments", "method": {"name": "r²SCAN with spin–orbit coupling, in the projected form, by second variation, summed by tetrahedra, without the spins' canting", "program": "dft", "known_error": "On 20 ferromagnetic metals in our tests, given their measured structures and orders, it had the measured easy direction for 16 and the anisotropy constant within a factor of two for 10, but another order can reverse its sign. r²SCAN has no unique form for spins that can tilt. On 60 random magnets with small cells, in the DFT code but with smearing, older PAW data and coarser k-meshes, the spin–orbit part in its multicollinear form, which we trust less, differed from the projected form's by a median of 21%, and had the other sign for 6."}, "notes": ["The anisotropy is for 0 K, and includes the dipolar energy. We haven't tested the orbital moments against measurements."], "caution": "The crystal's structure or ground state is in some doubt; see the notes after the results.", "values": {"anisotropy_constant_MJ_per_m3": -0.22, "anisotropy_energy_meV_per_magnetic_atom": -0.037, "easy_plane_at_right_angles_to": "c", "direction_is_clear_of_the_k_point_error": true, "spin_magnetisation_T": 0.14, "orbital_moments_μB": {"spins along c": {"Ni": 0.025, "Rh": 0.011}, "spins along a": {"Ni": 0.023, "Rh": 0.013}}}, "structure": {"cell": {"a": 3.771, "c": 3.851}, "sites": [["Zr", "1a", 0, 0, 0], ["Ni", "2e", 0, 0.5, 0.5], ["Rh", "1c", 0.5, 0.5, 0]], "relaxed_in": "r²SCAN", "starting_structure": "a calculated one from the Alexandria database"}, "ground_state": {"method": "r²SCAN", "program": "dft", "energy_above_hull_meV_per_atom": 0, "magnetic_order": "ferromagnetic"}, "notes_on_the_results": {"notes": ["Spin–orbit coupling is added to the collinear state by second variation. In r²SCAN the spin moments within atomic spheres are Zr −0.08, Ni 0.38, Rh 0.17 μB.", "The spins lie in the plane at right angles to c. Along c they cost 0.0370 meV per magnetic atom more, so K = −0.216 MJ/m³, to within about 0.020 from the k-points and how they are summed.", "In meV per magnetic atom, the energy along a less that along c is made of −0.0297 from spin–orbit coupling in second variation with smearing, −0.0067 from removing the smearing and −0.0005 from the dipolar fields between the atoms (without a sample's shape). Half the change in each element's spin–orbit energy is Zr +0.0032, Ni −0.0075, Rh −0.0243. That splits what two elements cause together equally between them, and would add up to the first part if second order were exact.", "Orbital moments are means over a site's atoms, projected on orthogonalised (Löwdin) atomic orbitals, in second variation, and positive where parallel to the atom's spin.", "The anisotropy field 2|K|/M would be 3.77 T, but no field, magnetic hardness or energy product is given as a value where μ₀M is under 0.2 T.", "The dipolar part is summed over the spin density of the run without spin–orbit coupling. It leaves out each atom's field on itself, taking an atom to be all the points that lie nearest to it.", "In its projected form, r²SCAN sees the spin density only along the direction that is being tested, so a tilt of the spins away from that direction has no exchange field. Symmetry lets the spins cant when they lie along some of these directions. The projected form leaves out the energy of that canting, which can exceed the whole anisotropy, and reverse its sign.", "The finest k-mesh has 5,488 points. The directions' energies are summed on it by tetrahedra, which have no smearing but converge more slowly with the k-mesh. The density, the spin and orbital moments and the elements' shares have a Gaussian smearing of 0.1 eV. The PAW data and the cutoff, of 528 eV, are the defaults of the DFT code.", "The remaining notes are on the crystal's structure and ground state.", "DFT often gives a metal weak moments that the real one lacks, so this one's may not be real."]}, "run_times": {"this_property": ["r²SCAN single point (4 atoms, 686 k-points, spin-polarised): 13 s on 4 vCPUs (Intel Xeon).", "NumPy and SciPy, dipolar sum over the spin density: 2 s on 4 vCPUs (Intel Xeon).", "r²SCAN single point with force-theorem magnetic anisotropy, continued from the converged state (4 atoms, 686 k-points, 5,488-point k-mesh for the non-self-consistent bands, spin-polarised): 90 s on 4 vCPUs (Intel Xeon).", "Together these used 7.0 vCPU-minutes."]}}